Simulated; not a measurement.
{"formula": "PbInPuBr6", "space_group": "P-31c", "property": "orbital make-up of the electronic states", "method": {"name": "r²SCAN+U (U = 1 eV on Pu), with Löwdin's projections of the states", "program": "dft", "known_error": "We haven't tested it with a U on an f shell, and without a U another choice of orbitals often changes a share by 10 to 60% of itself, and typically moves a centre by 0.1 eV, or by 0.3 for an early metal's d and 0.7 for a metal's p."}, "notes": ["The DFT code projects the states on free atoms' orbitals, made orthogonal by Löwdin's method, and our own script averages over energy, so counts and shares are approximate.", "A shell's centre is the mean energy of the middle 80% of its filled states, over all its element's atoms, and its marks are the means around their 10% and 90% points. Its count includes its share of the bonds, so a formally empty shell has one too.", "Energies are from the valence-band top, and states are counted down to −12 eV, or −17 for Pb 6s, Pb 6p, In 5s, In 5p, Pu 6d and Br 4p. A shell may have gaps between its marks, so its centre is a mean and needn't be a level. Weight in a distant band can pull a mark far out, and the centre too.", "The U lowers the filled states of the shell that it acts on and raises the empty ones, so these figures depend on its size.", "In reality the 5f states of Pu are much changed by spin–orbit coupling and by correlation, which are left out, so their figures are only a rough guide.", "The shares of the highest filled and the lowest empty state are means over any states that are degenerate with them. Those within 0.3 eV can differ, since a flatter band nearby can outweigh that state.", "The rest of the states lies in shells that aren't named, such as most elements' outer s, or in no orbital, as between the atoms. Most metals' empty p shells aren't projected on, so their neighbours' counts and shares take in part of that weight.", "The d shell of Pu is wide enough to take in part of the neighbours' states, so its weight in the filled states can be too high.", "These states are calculated without spin–orbit coupling, which would split Br 4p, In 5p and Pb 6p.", "The remaining notes are on the crystal's structure and ground state.", "r²SCAN+U can choose the wrong magnetic order, or give one to a crystal that really has none."], "caution": "The crystal's structure or ground state is in some doubt; see the notes after the results.", "structure": {"cell": {"a": 7.678, "c": 13.812}, "sites": [["Pb", "2c", "1/3", "2/3", 0.25], ["In", "2b", 0, 0, 0], ["Pu", "2d", "2/3", "1/3", 0.25], ["Br", "12i", 0.0141, 0.368, 0.6303]], "relaxed_in": "r²SCAN+U (U = 1 eV on Pu)", "starting_structure": "a calculated one from the Alexandria database"}, "values": {"filled_shells": {"Pb 6s": {"electrons_per_atom": 2.0, "centre_eV": -7.02, "lower_mark_eV": -8.0, "upper_mark_eV": -1.3}, "Pb 6p": {"electrons_per_atom": 1.3, "centre_eV": null, "lower_mark_eV": null, "upper_mark_eV": -2.3}, "In 5s": {"electrons_per_atom": 1.9, "centre_eV": -2.38, "lower_mark_eV": -4.3, "upper_mark_eV": -0.4}, "In 5p": {"electrons_per_atom": 0.7, "centre_eV": null, "lower_mark_eV": null, "upper_mark_eV": -1.9}, "Pu 6d": {"electrons_per_atom": 1.8, "centre_eV": null, "lower_mark_eV": null, "upper_mark_eV": -1.8}, "Pu 5f": {"electrons_per_atom": 5.2, "centre_eV": -0.9, "lower_mark_eV": -2.2, "upper_mark_eV": -0.4}, "Br 4p": {"electrons_per_atom": 5.3, "centre_eV": -2.35, "lower_mark_eV": -3.5, "upper_mark_eV": -1.3}}, "shares_within_0.3_eV_of_the_valence_band_top_percent": {"Br 4p": 39, "Pu 5f": 30, "In 5s": 24, "Pb 6s": 2, "Pu 6d": 2, "Pb 6p": 1, "the rest": 2}, "shares_within_0.3_eV_of_the_conduction_band_bottom_percent": {"Pu 5f": 92, "Br 4p": 6, "the rest": 1}, "shares_of_the_highest_filled_state_percent": {"Br 4p": 49, "In 5s": 23, "Pu 5f": 19, "Pb 6s": 6, "Pu 6d": 1, "the rest": 2}, "shares_of_the_lowest_empty_state_percent": {"Pu 5f": 92, "Br 4p": 5, "In 5p": 1, "the rest": 1}, "other_spins_edge_below_the_valence_band_top_eV": 0.23, "other_spins_edge_above_the_conduction_band_bottom_eV": 1.62, "top_and_bottom_have_opposite_spins": false}, "ground_state": {"method": "r²SCAN+U", "program": "dft", "energy_above_hull_meV_per_atom": 12, "magnetic_order": "ferromagnetic", "kind_of_order_is_decided_in_this_method": false}, "notes_on_the_results": {"notes": ["Part of Pb 6p lies far down, among the s bands, which pull its lower mark down to −13.6 eV, and can pull its centre too, which comes out at −4.11 eV, so neither is given as a value.", "Part of In 5p lies far down, among the s bands, which pull its lower mark down to −14.5 eV, and can pull its centre too, which comes out at −4.40 eV, so neither is given as a value.", "Part of Pu 6d lies far down, among the s bands, which pull its lower mark down to −14.6 eV, and can pull its centre too, which comes out at −4.90 eV, so neither is given as a value.", "The remaining notes are on the crystal's structure and ground state.", "The ground state's moments on plutonium are the spins alone, without the orbital moments that spin–orbit coupling brings. The real moments on plutonium, and their order, may be quite different, or they may vanish.", "The magnetic order is undecided, since the lowest states are too close to rank with confidence. The spins lie 7.7 Å or more apart and hardly couple, so they would be paramagnetic at all but the lowest temperatures.", "The gap depends on the order: in r²SCAN+U and on the same k-points, another state, with opposed spins and no net moment, has a gap that is 0.10 eV wider.", "An order of the f orbitals shifts atoms by up to 0.02 Å, which is averaged out in the structure that is given.", "The electrons with a U may settle in several states, and this is the lowest that a search found in this cell."]}, "run_times": {"this_property": ["r²SCAN+U single point with density of states (18 atoms, 48 k-points, 324-point k-mesh for the density of states, spin-polarised): 3.7 min on 16 vCPUs (Intel Xeon)."]}}